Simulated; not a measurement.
{"formula": "LiBO2", "space_group": "I-42d", "property": "point defect", "of": {"defect": "interstitial Li"}, "method": {"name": "r²SCAN supercell at one k-point, searched from several starting structures in PBEsol, corrected for its size, and set against HSE06's band edges", "program": "VASP 6.6.1, with our DFT code for the band edges and the permittivity, and pydefect 0.10.1 for the correction"}, "notes": ["Charges from +1 to −1 were calculated, in a supercell of 128 atoms whose images lie 10.6 Å apart. There, at one mean-value k-point, away from Γ, VASP relaxed six defect structures with PBEsol, and then, with r²SCAN, the best at each charge that the defect held. A relaxation stops, often at its first step in the second functional, once it is predicted to gain under 4 meV more in the first or 8 meV in the second, and that gain is counted. One that runs out of steps may have up to 50 meV left. The size correction (after Kumagai and Oba) uses a static permittivity of 6.5 to 9.9 by axis.", "Only its likeliest places were calculated, so a lower one may have been missed. Only the nearest neighbours are listed, so longer bonds may be left out. HSE06 often makes so wide a gap too narrow, by a few tenths of an eV or, in the widest, by over 2 eV, so levels may lie further from one edge or both than is given, and one just inside the true gap may be missed. The edges' error also passes into the formation energies of charged states, and of those with a shallow or localised carrier.", "The remaining notes are on the crystal's structure and ground state.", "The measured crystal that matches it was made under high pressure, and may be only metastable at normal pressure.", "The gap in r²SCAN is typically 20 to 30% too narrow, by our tests."], "values": {"host_band_gap_eV": 9.21, "stable_charges": [1, 0], "transition_levels": [{"charges": "+1/0", "above_valence_band_eV": 9.08, "below_conduction_band_eV": 0.13, "kind": "shallow donor"}], "formation_energy_with_fermi_level_at_valence_band_top_eV": {"+1": -2.4, "0": 6.68}, "formation_energy_with_fermi_level_in_mid_gap_eV": 2.21, "growth_for_these_energies": {"favours_the_defect": "most", "chemical_potentials_from_elements_at_0_K_eV": {"Li": -1.09}, "in_equilibrium_with": ["solid B₆O from the Materials Project", "solid Li₃BO₃ from the Materials Project"]}, "opposite_growth": {"chemical_potentials_from_elements_at_0_K_eV": {"Li": -3.12}, "in_equilibrium_with": ["O₂ gas at 1000 K and 1 bar", "solid Li₃B₇O₁₂ from the Materials Project"], "adds_to_formation_energy_eV": 2.03}}, "structure": {"cell": {"a": 4.177, "c": 6.535}, "sites": [["Li", "4a", 0, 0, 0], ["B", "4b", 0, 0, 0.5], ["O", "8d", 0.3412, 0.25, 0.125]], "relaxed_in": "r²SCAN", "starting_structure": "a measured one from the Crystallography Open Database"}, "ground_state": {"method": "r²SCAN", "program": "our DFT code", "energy_above_hull_meV_per_atom": 0, "magnetic_order": "none"}, "notes_on_the_results": {"notes": ["Aligned by the mean electrostatic potential, HSE06's valence-band top lies 0.90 eV below r²SCAN's, and its conduction-band bottom 0.20 eV above r²SCAN's, whose gap is 8.11 eV with the supercell's settings. Unless it is said below, a deep level stays put while those edges move, so its depth changes by that edge's shift.", "The level (+1/0) is shallow: no deeper state of its electron was found by a search that began in PBEsol, and a hydrogen-like model with a calculated band mass of 0.53 free-electron masses binds it by roughly 0.13 eV.", "At a charge of +1, it has 4 O at 1.79 to 1.88 Å and 1 Li at 2.02 Å, and one Li atom has moved 1.0 Å away from it.", "From its element at 0 K, whatever else that would form, it costs 1.09 eV less.", "O₂ is taken as no richer than at 1000 K and 1 bar, and all else is at 0 K. With the Fermi level less than 2.40 eV above the valence-band top its energy is below zero, so it would form until it had pushed the Fermi level back."], "on_the_method": {"known_error": "This sort of defect wasn't checked systematically, but donors' levels deeper than 0.1 eV were 0.4 eV from measured ones on average, and anion vacancies' 0.6 eV; formation energies were 0.5 eV off for Schottky and Frenkel pairs, nearly all in halides, and a like calculation of neutral oxygen vacancies was 0.8 eV off."}}, "run_times": {"this_property": ["Our DFT code, r²SCAN single point (8 atoms, 144 k-points): 5 s on 4 vCPUs (AMD EPYC).", "Our DFT code, HSE06 single point with band energies (8 atoms, 5×5×5 k-mesh, bands at 3 k-points): 12 s on 16 vCPUs (AMD EPYC).", "Our DFT code, r²SCAN single point with band energies (8 atoms, 7×7×7 k-mesh, bands at 4 k-points): 5 s on 4 vCPUs (AMD EPYC).", "Our DFT code, r²SCAN DFPT Γ-point phonons, permittivity and Born charges with their ground state (8 atoms, 144 k-points, further k-points of its own for the field's response): 16 s on 4 vCPUs (AMD EPYC).", "pydefect, finite-size charge corrections, 6 runs: 2 to 3 s each on 4 vCPUs (AMD EPYC), summing to 15 s.", "Its runs, timed or not, include those on the perfect crystal, and any on an element, but not those behind its hull of competing phases."]}}